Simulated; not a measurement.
{"material": "amorphous Hf₀.₈Ti₀.₂O₂ on monolayer MoS₂", "family": "amorphous insulators on monolayer channels", "design": {"channel": "MoS2", "host": "Hf", "guest": "Ti", "share": 0.2, "nitrogen": 0}, "what": "one periodic stack of amorphous Hf₀.₈Ti₀.₂O₂ and monolayer MoS₂, with two interfaces", "formula": "Hf28Mo12Ti7H8O74S24", "method": "A stack is periodic, with one perfect trigonal prismatic sheet of 12 formula units between the two faces of a film of the insulator. The film was melted and quenched alone by the learned potential PET-MAD, with every mass set to 25 u, and four hydrogens on each face, which extra anions balance (two H₂O in an oxide). Restraints kept it within 21 Å, the anions apart, and each hydrogen on an anion near its face. That potential, with D3's dispersion, laid the sheet on the film and set the stack's height. Then r²SCAN+rVV10 relaxed its atoms for up to about eight steps at Γ, and r²SCAN at one other k-point lined up the sheet and the film's middle by the potentials at their atoms. The insulator's edges are medians over 6 cells of the glass alone, which PET-MAD quenched and r²SCAN relaxed. They are from PBE0 with 1/ε∞ of exact exchange, in one snapshot of PET-MAD's zero-point and 300 K vibrations. The sheet is cut from the 2H crystal, as r²SCAN+rVV10 relaxes that. Its edges are the free sheet's in HSE06, each moved as spin–orbit coupling moves r²SCAN's. The code is our DFT code, but for the crystal, the spin–orbit shifts and the glass's ε∞, which are VASP's.", "check_against_measurements": {"summary": "This method failed its check, against 20 barriers for holes by photoemission on MoS₂ and WS₂ of one or more layers. A change of insulator was 1.31 eV off (root mean square), where 0.5 was allowed and predicting no change gives 1.28. The values were 1.0 eV off, and the worst, one each of TiO₂ and ZnO, 2.5 eV. Three changes of channel on silica were 0.95 eV off, against 0.57. Six conduction edges by internal photoemission were from 0.4 eV too low to 1.4 eV too high. These figures are from before hydrogen was tethered to the anions in the melt. The channel's gap, which the barrier for electrons subtracts, is unchecked, as are the density, the permittivity and the bonds.", "properties": {}}, "caveats": ["The barriers rest on the dipoles of the film's faces, which the potential and the assumed amount of hydrogen set, and the standard errors leave that out. The potential feels no long-range field, and nothing keeps a film unpolarised. So a stack's barriers are for the film's middle, between faces whose own can differ by 2 eV. An insulator that is grown on a sheet may meet it quite differently, and its screening of the sheet's gap isn't included.", "A stack has a gap if r²SCAN gives it over 0.3 eV at its one k-point. The others are averaged in, and the mean is unsound if they are the majority.", "By our own rule, a cell is partly crystallised if its cations' strongest Bragg peak is over half a perfect crystal's. Glassy ones have 0.15 to 0.4 of it, and some lie between.", "The hybrid's gaps of these glasses can miss those of real films by about 2 eV either way. Silica's is 9.9 eV against a measured 8.9 (Afanas'ev and Stesmans, 2000).", "The quick quench leaves defects in some films, such as molecules of water, or silicon with under four anions."], "against_photoemission": "This very pair wasn't compared. In the check's HfO₂ on multilayer MoS₂, the barrier for holes is 0.19 eV above the median of 2 series of measurements (whose values span 0.2 eV). This design may miss by another amount.", "this_stack": {"electron_barrier_ev": 1.363, "hole_barrier_ev": 2.142, "r2scan_gap_at_one_k_point_ev": 2.075}, "mean_of_all_stacks": {"electron_barrier_ev": 1.716, "hole_barrier_ev": 1.788, "percent_with_a_gap": 100.0}, "partly_crystallised": false, "strongest_bragg_peak_of_the_cations": 0.369, "closest_pair_across_without_hydrogen": {"atoms": "S–O", "angstrom": 2.69}, "hydrogens_on_no_anion": 0, "quench_ps": 13.8, "structure_from_learned_potential": {"lattice_angstrom": [[11.0, 0.0, 0.0], [-5.5, 9.526, 0.0], [0.0, 0.0, 21.371]], "sites_fractional": [["Mo", 0.1935, 0.671, 0.0754], ["S", 0.8578, 0.3368, 0.0011], ["S", 0.8579, 0.339, 0.1461], ["Mo", 0.3623, 0.0042, 0.077], ["S", 0.0291, 0.6732, 0.0021], ["S", 0.0249, 0.6695, 0.1471], ["Mo", 0.1941, 0.171, 0.075], ["S", 0.8583, 0.8366, 0.0029], ["S", 0.8577, 0.838, 0.1475], ["Mo", 0.3591, 0.5043, 0.0753], ["S", 0.0261, 0.1693, 0.0021], ["S", 0.0257, 0.1707, 0.1469], ["Mo", 0.5256, 0.8373, 0.0761], ["S", 0.1931, 0.5051, 0.002], ["S", 0.1912, 0.5032, 0.1477], ["Mo", 0.5261, 0.3369, 0.0749], ["S", 0.1984, 0.0047, 0.0048], ["S", 0.194, 0.0059, 0.1484], ["Mo", 0.6908, 0.6702, 0.0751], ["S", 0.3599, 0.338, 0.0022], ["S", 0.3596, 0.3371, 0.1476], ["Mo", 0.8579, 0.0037, 0.0748], ["S", 0.525, 0.6721, 0.0029], ["S", 0.5254, 0.6704, 0.1485], ["Mo", 0.6919, 0.1708, 0.0747], ["S", 0.3603, 0.8376, 0.0033], ["S", 0.3591, 0.8357, 0.1493], ["Mo", 0.8587, 0.5044, 0.0735], ["S", 0.5253, 0.1699, 0.0022], ["S", 0.5286, 0.173, 0.1488], ["Mo", 0.0269, 0.838, 0.0754], ["S", 0.6906, 0.5041, 0.0018], ["S", 0.693, 0.5043, 0.1472], ["Mo", 0.025, 0.3376, 0.0741], ["S", 0.6909, 0.0029, 0.0024], ["S", 0.6934, 0.0059, 0.1481], ["O", 0.1283, 0.1636, 0.3072], ["Hf", 0.4231, 0.0754, 0.4932], ["O", 0.2486, 0.5091, 0.6333], ["Ti", 0.7717, 0.3077, 0.5631], ["O", 0.4737, 0.1509, 0.4026], ["O", 0.0817, 0.285, 0.8501], ["O", 0.8471, 0.3986, 0.7462], ["O", 0.5303, 0.5654, 0.8728], ["O", 0.7202, 0.8107, 0.7609], ["Ti", 0.1561, 0.191, 0.3951], ["O", 0.9531, 0.4196, 0.6225], ["O", 0.6914, 0.5615, 0.7539], ["O", 0.5644, 0.8051, 0.4755], ["O", 0.2707, 0.1255, 0.8108], ["O", 0.6325, 0.1898, 0.5121], ["O", 0.0735, 0.2426, 0.6148], ["O", 0.8657, 0.4895, 0.5138], ["O", 0.6814, 0.6463, 0.6404], ["Ti", 0.3511, 0.6989, 0.6581], ["O", 0.2686, 0.4048, 0.5219], ["Hf", 0.1095, 0.4516, 0.5641], ["O", 0.878, 0.6042, 0.6514], ["Hf", 0.4651, 0.9883, 0.3502], ["Hf", 0.855, 0.194, 0.3419], ["Hf", 0.5456, 0.6279, 0.7865], ["O", 0.3713, 0.351, 0.6365], ["Hf", 0.6963, 0.9768, 0.7995], ["O", 0.1998, 0.9482, 0.5004], ["Hf", 0.1623, 0.8578, 0.5898], ["Hf", 0.0044, 0.553, 0.4293], ["O", 0.9439, 0.4438, 0.8551], ["Hf", 0.0435, 0.8005, 0.8496], ["Hf", 0.6464, 0.3226, 0.3702], ["O", 0.3946, 0.9872, 0.5854], ["Hf", 0.856, 0.754, 0.7079], ["O", 0.6047, 0.4508, 0.4205], ["O", 0.3347, 0.3218, 0.3961], ["O", 0.2272, 0.7045, 0.7228], ["O", 0.6538, 0.1509, 0.3211], ["O", 0.7878, 0.1734, 0.8462], ["Hf", 0.4537, 0.446, 0.4771], ["O", 0.4348, 0.5778, 0.4147], ["Hf", 0.0744, 0.0982, 0.8338], ["O", 0.1274, 0.1844, 0.7363], ["O", 0.2289, 0.8149, 0.8498], ["O", 0.1819, 0.6863, 0.6065], ["O", 0.9642, 0.3001, 0.272], ["O", 0.8553, 0.3787, 0.3831], ["Hf", 0.2259, 0.2199, 0.5657], ["Hf", 0.8815, 0.0995, 0.6487], ["O", 0.5884, 0.3893, 0.3002], ["O", 0.7843, 0.9789, 0.565], ["O", 0.0751, 0.8316, 0.6756], ["O", 0.5058, 0.7927, 0.8196], ["O", 0.0795, 0.9877, 0.3876], ["O", 0.369, 0.4865, 0.275], ["O", 0.1741, 0.6336, 0.3744], ["O", 0.0906, 0.4212, 0.7392], ["O", 0.0155, 0.2353, 0.4058], ["O", 0.7449, 0.0563, 0.4189], ["Hf", 0.1695, 0.0262, 0.713], ["Ti", 0.9384, 0.3277, 0.7963], ["Hf", 0.5193, 0.0652, 0.6601], ["O", 0.6709, 0.6934, 0.3362], ["O", 0.3993, 0.6088, 0.7219], ["O", 0.4286, 0.4081, 0.7523], ["O", 0.0309, 0.8531, 0.2683], ["O", 0.4976, 0.8911, 0.6973], ["O", 0.3935, 0.2449, 0.5129], ["Hf", 0.5077, 0.5025, 0.336], ["O", 0.2085, 0.0624, 0.6199], ["O", 0.8483, 0.9834, 0.8594], ["O", 0.5338, 0.0439, 0.8048], ["Ti", 0.0133, 0.8748, 0.4648], ["O", 0.9643, 0.7862, 0.5484], ["Hf", 0.0183, 0.5618, 0.6963], ["O", 0.8317, 0.1186, 0.7379], ["Hf", 0.2524, 0.3887, 0.7064], ["O", 0.4851, 0.7523, 0.594], ["O", 0.8645, 0.6523, 0.8824], ["O", 0.7179, 0.1557, 0.6274], ["Hf", 0.3425, 0.6986, 0.426], ["O", 0.5508, 0.2492, 0.7066], ["O", 0.3847, 0.9012, 0.4395], ["Hf", 0.8879, 0.0963, 0.4851], ["O", 0.6087, 0.3381, 0.8471], ["O", 0.0113, 0.9156, 0.7788], ["Hf", 0.3646, 0.8445, 0.7846], ["O", 0.0853, 0.1145, 0.491], ["Ti", 0.6311, 0.7865, 0.5483], ["O", 0.8383, 0.9886, 0.3228], ["O", 0.8424, 0.8837, 0.456], ["O", 0.9752, 0.7157, 0.4263], ["O", 0.6233, 0.6102, 0.5238], ["O", 0.9626, 0.6651, 0.769], ["Hf", 0.472, 0.1881, 0.7946], ["O", 0.341, 0.0035, 0.725], ["Hf", 0.7885, 0.5938, 0.5674], ["O", 0.6591, 0.3878, 0.5979], ["O", 0.9229, 0.2785, 0.5237], ["O", 0.1656, 0.5818, 0.4886], ["Hf", 0.567, 0.4351, 0.6753], ["O", 0.497, 0.8226, 0.3545], ["Hf", 0.7986, 0.4953, 0.822], ["Hf", 0.6816, 0.8429, 0.3896], ["O", 0.9148, 0.9457, 0.6674], ["O", 0.3234, 0.9505, 0.2904], ["Ti", 0.002, 0.9816, 0.3095], ["O", 0.0683, 0.9678, 0.8964], ["H", 0.0332, 0.3643, 0.2432], ["H", 0.2246, 0.8993, 0.2799], ["H", 0.2806, 0.4031, 0.267], ["H", 0.9639, 0.761, 0.2532], ["H", 0.8336, 0.8945, 0.8749], ["H", 0.5321, 0.4819, 0.8848], ["H", 0.7594, 0.1953, 0.8852], ["H", 0.0823, 0.3236, 0.8907]]}, "structure_after_r2scan": {"lattice_angstrom": [[11.0, 0.0, 0.0], [-5.5, 9.526, 0.0], [0.0, 0.0, 21.371]], "sites_fractional": [["Mo", 0.2059, 0.6737, 0.0746], ["S", 0.8706, 0.3388, 0.0004], ["S", 0.8719, 0.3428, 0.1459], ["Mo", 0.374, 0.0067, 0.0768], ["S", 0.0415, 0.6764, 0.0007], ["S", 0.0375, 0.6728, 0.1467], ["Mo", 0.2067, 0.1734, 0.0745], ["S", 0.8705, 0.8392, 0.0019], ["S", 0.8707, 0.8403, 0.1469], ["Mo", 0.3722, 0.5066, 0.0747], ["S", 0.0394, 0.1726, 0.0011], ["S", 0.0389, 0.1733, 0.1469], ["Mo", 0.5388, 0.8395, 0.0759], ["S", 0.2063, 0.5074, 0.001], ["S", 0.2042, 0.5057, 0.1473], ["Mo", 0.5389, 0.3396, 0.075], ["S", 0.2115, 0.0078, 0.0036], ["S", 0.206, 0.0077, 0.1484], ["Mo", 0.7039, 0.6726, 0.0745], ["S", 0.3729, 0.3402, 0.0013], ["S", 0.3723, 0.3396, 0.1476], ["Mo", 0.8716, 0.0068, 0.0742], ["S", 0.5381, 0.6747, 0.0021], ["S", 0.5383, 0.6719, 0.1486], ["Mo", 0.7053, 0.1736, 0.0747], ["S", 0.3738, 0.8411, 0.0025], ["S", 0.3717, 0.8379, 0.1491], ["Mo", 0.8717, 0.5077, 0.0726], ["S", 0.5377, 0.1719, 0.0021], ["S", 0.5408, 0.1748, 0.1491], ["Mo", 0.0398, 0.8415, 0.0745], ["S", 0.7024, 0.5056, 0.001], ["S", 0.7066, 0.5071, 0.1473], ["Mo", 0.0383, 0.34, 0.0736], ["S", 0.7036, 0.0057, 0.0018], ["S", 0.7066, 0.008, 0.1483], ["O", 0.1257, 0.1643, 0.3075], ["Hf", 0.4198, 0.0745, 0.4932], ["O", 0.242, 0.5086, 0.633], ["Ti", 0.7666, 0.3051, 0.5635], ["O", 0.4671, 0.1486, 0.4026], ["O", 0.0785, 0.2873, 0.8494], ["O", 0.8399, 0.3978, 0.7459], ["O", 0.526, 0.5602, 0.8717], ["O", 0.7157, 0.8102, 0.7609], ["Ti", 0.1509, 0.1916, 0.3955], ["O", 0.9508, 0.4221, 0.6221], ["O", 0.6865, 0.5613, 0.7535], ["O", 0.5609, 0.8036, 0.4768], ["O", 0.2659, 0.1259, 0.8091], ["O", 0.6292, 0.1885, 0.5113], ["O", 0.0723, 0.2432, 0.6154], ["O", 0.8628, 0.4887, 0.5135], ["O", 0.6773, 0.6456, 0.6397], ["Ti", 0.3443, 0.6986, 0.6575], ["O", 0.2647, 0.4036, 0.5219], ["Hf", 0.104, 0.4468, 0.5636], ["O", 0.8742, 0.6052, 0.6513], ["Hf", 0.458, 0.985, 0.351], ["Hf", 0.8483, 0.1912, 0.343], ["Hf", 0.5395, 0.6276, 0.7862], ["O", 0.3678, 0.3523, 0.6359], ["Hf", 0.6919, 0.9761, 0.8001], ["O", 0.1968, 0.9508, 0.5008], ["Hf", 0.1586, 0.8609, 0.5909], ["Hf", 0.9996, 0.551, 0.4292], ["O", 0.9393, 0.4448, 0.8543], ["Hf", 0.0392, 0.8008, 0.8495], ["Hf", 0.6407, 0.3193, 0.3692], ["O", 0.3927, 0.9915, 0.586], ["Hf", 0.8515, 0.7546, 0.708], ["O", 0.5977, 0.4463, 0.4197], ["O", 0.3292, 0.322, 0.3971], ["O", 0.221, 0.7022, 0.7237], ["O", 0.6475, 0.1467, 0.322], ["O", 0.7826, 0.1735, 0.8463], ["Hf", 0.4511, 0.4465, 0.4779], ["O", 0.435, 0.5794, 0.415], ["Hf", 0.0698, 0.0988, 0.8346], ["O", 0.121, 0.1842, 0.7359], ["O", 0.225, 0.8163, 0.8491], ["O", 0.1844, 0.6939, 0.6071], ["O", 0.9596, 0.2932, 0.2728], ["O", 0.85, 0.377, 0.383], ["Hf", 0.2231, 0.2187, 0.5655], ["Hf", 0.8788, 0.1002, 0.6487], ["O", 0.5859, 0.3892, 0.2997], ["O", 0.7804, 0.9781, 0.5657], ["O", 0.0705, 0.832, 0.6761], ["O", 0.5014, 0.7918, 0.8193], ["O", 0.0737, 0.9882, 0.3879], ["O", 0.3637, 0.4819, 0.2766], ["O", 0.1688, 0.6293, 0.3743], ["O", 0.0834, 0.4199, 0.7382], ["O", 0.0091, 0.2339, 0.4069], ["O", 0.7389, 0.0535, 0.4198], ["Hf", 0.165, 0.0266, 0.7143], ["Ti", 0.9321, 0.3276, 0.7957], ["Hf", 0.5143, 0.0646, 0.6611], ["O", 0.67, 0.6937, 0.3362], ["O", 0.392, 0.6073, 0.7219], ["O", 0.4241, 0.4081, 0.7515], ["O", 0.0326, 0.8565, 0.2686], ["O", 0.4901, 0.8879, 0.6961], ["O", 0.3919, 0.2451, 0.5135], ["Hf", 0.5067, 0.5028, 0.3361], ["O", 0.2045, 0.0634, 0.6211], ["O", 0.8446, 0.9839, 0.8603], ["O", 0.5308, 0.0437, 0.8019], ["Ti", 0.0105, 0.8749, 0.4659], ["O", 0.9612, 0.7869, 0.5489], ["Hf", 0.0131, 0.5619, 0.6968], ["O", 0.8246, 0.1154, 0.7376], ["Hf", 0.2469, 0.3881, 0.7056], ["O", 0.482, 0.7483, 0.5947], ["O", 0.8607, 0.6528, 0.8824], ["O", 0.713, 0.1551, 0.6274], ["Hf", 0.3365, 0.695, 0.4261], ["O", 0.5441, 0.2485, 0.7064], ["O", 0.3794, 0.898, 0.4402], ["Hf", 0.8824, 0.0925, 0.4854], ["O", 0.6031, 0.3384, 0.8464], ["O", 0.0064, 0.9158, 0.7793], ["Hf", 0.3595, 0.843, 0.7844], ["O", 0.0804, 0.1128, 0.4916], ["Ti", 0.6285, 0.7849, 0.5492], ["O", 0.8348, 0.9874, 0.3241], ["O", 0.838, 0.8819, 0.4564], ["O", 0.9753, 0.7166, 0.4269], ["O", 0.6219, 0.6087, 0.5234], ["O", 0.9579, 0.6655, 0.7688], ["Hf", 0.4672, 0.1875, 0.7945], ["O", 0.3358, 0.0012, 0.7248], ["Hf", 0.7862, 0.5927, 0.5673], ["O", 0.6573, 0.3872, 0.5978], ["O", 0.918, 0.2744, 0.5248], ["O", 0.1603, 0.5795, 0.4888], ["Hf", 0.5626, 0.4349, 0.6752], ["O", 0.4925, 0.821, 0.3555], ["Hf", 0.7931, 0.4959, 0.8219], ["Hf", 0.6761, 0.8403, 0.3902], ["O", 0.9102, 0.9459, 0.6673], ["O", 0.3164, 0.946, 0.2913], ["Ti", 0.9986, 0.9823, 0.3097], ["O", 0.0693, 0.9707, 0.8962], ["H", 0.0364, 0.3523, 0.246], ["H", 0.2178, 0.9011, 0.2799], ["H", 0.2785, 0.3964, 0.2667], ["H", 0.9699, 0.7646, 0.2517], ["H", 0.8289, 0.8963, 0.8781], ["H", 0.5245, 0.4739, 0.8819], ["H", 0.7739, 0.1938, 0.8894], ["H", 0.0849, 0.3308, 0.8895]]}, "definitions": "The barrier for holes is the channel's valence edge less the insulator's, and that for electrons is the insulator's conduction edge less the channel's. By our own rule, the glass's valence edge passes over one filled level for every 20 anions, which in oxides usually puts it 0.2 to 0.7 eV under the highest, and with nitrogen can put it further. Its conduction edge passes over up to as many empty levels that are spread over fewer than ten atoms.", "run_times": ["r²SCAN and HSE06 on the channel in our DFT code, 2 runs (3 to 12 atoms): 8 to 30 s each on 16 vCPUs (AMD EPYC, Intel Xeon).", "melt, quench and vibrations of the glass with PET-MAD, 6 runs (105 atoms): 1,038 to 2,885 s each on 4 vCPUs (AMD EPYC, Intel Xeon).", "r²SCAN relaxation of the glass in our DFT code, 6 runs (105 atoms): 262 to 854 s each on 16 vCPUs (AMD EPYC, Intel Xeon).", "levels of the glass in our DFT code, once with HSE06 and twice with dielectric-dependent PBE0, 6 runs (105 atoms): 416 to 771 s each on 16 vCPUs (AMD EPYC, Intel Xeon).", "melt and quench of the film with PET-MAD, 16 runs (117 atoms): 1,261 to 2,644 s each on 4 vCPUs (AMD EPYC).", "relaxation of the sheet on the film with PET-MAD and D3, 16 runs (153 atoms): 411 to 846 s each on 4 vCPUs (AMD EPYC).", "r²SCAN+rVV10 relaxation of the stack in our DFT code, 16 runs (153 atoms): 72 to 217 s each on 16 vCPUs (AMD EPYC, Intel Xeon)."]}